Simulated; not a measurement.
{"material": "amorphous Hf₂Y₂O₇ on AlGaAs₂", "family": "amorphous insulators on silicon, germanium and other cubic channels", "design": {"channel": "AlGaAs2", "host": "Hf", "guest": "Y", "share": 0.5, "nitrogen": 0}, "what": "one cell of amorphous Hf₂Y₂O₇", "formula": "Hf18Y18O63", "method": "Quenched from the melt with the learned potential PET-MAD, which also gave the vibrations, and relaxed with its cell in r²SCAN (our DFT code). The gap with vibrations is from one snapshot, so its difference from the gap at rest is noisy. A gap is at Γ. It passes over one filled level for every 20 anions, and up to as many empty ones that are spread over fewer than ten atoms. The optical permittivity is from r²SCAN in VASP.", "check_against_measurements": {"summary": "This method failed its check, against internal photoemission from one group on 12 channels and photoemission from seven groups on silicon. Between channels, a change in the insulator's conduction edge over the channel's valence edge was 0.68 eV off (root mean square), where 0.5 was allowed and predicting no change gives 0.70. A change of insulator was 0.69 eV off for electrons, against 0.64, and 0.87 for holes, against 0.92. Without silica, both were about twice as far off as predicting no change. Against internal photoemission, the conduction edges of insulators other than silica lay 0.5 eV too low on silicon, on average, and 0.5 eV too high on germanium. Barriers for holes were 0.7 eV too high on average, and Al₂O₃'s and HfO₂'s on silicon 0.9 to 2.3 eV too high. Nine of the alloy channels weren't compared, SiGe among them. The channel's gap, which the barrier for electrons subtracts, is unchecked, as are the density, the permittivity and the bonds.", "properties": {}}, "caveats": ["By our own rule, a cell is partly crystallised if its cations' strongest Bragg peak is over half a perfect crystal's. Glassy ones have 0.15 to 0.4 of it, and some lie between.", "The hybrid's gaps of these glasses can miss those of real films by about 2 eV either way. Silica's is 9.9 eV against a measured 8.9 (Afanas'ev and Stesmans, 2000)."], "quench_ps": 14.1, "partly_crystallised": false, "density_g_cm3": 7.149, "optical_permittivity_zz": 4.01, "gap_ev": {"r2scan": 4.376, "hse06": 5.448, "dielectric_dependent_pbe0": 6.207, "dielectric_dependent_pbe0_with_vibrations": 6.054}, "cations": {"Hf": {"anions_around": 6.056, "median_bond_angstrom": 2.091}, "Y": {"anions_around": 6.5, "median_bond_angstrom": 2.288}}, "largest_force_left_ev_angstrom": 0.044, "structure_from_learned_potential": {"lattice_angstrom": [[11.054, 0.0, 0.0], [0.0, 11.054, 0.0], [0.0, 0.0, 11.054]], "sites_fractional": [["O", 0.3579, 0.275, 0.5657], ["Hf", 0.255, 0.1934, 0.1694], ["Hf", 0.2832, 0.1578, 0.8865], ["O", 0.04, 0.0342, 0.5295], ["O", 0.845, 0.1757, 0.0069], ["O", 0.9266, 0.078, 0.8057], ["O", 0.2477, 0.0368, 0.2741], ["Hf", 0.7787, 0.4613, 0.7414], ["O", 0.6182, 0.0197, 0.0481], ["O", 0.9376, 0.6786, 0.0822], ["Y", 0.9076, 0.6684, 0.5251], ["O", 0.8186, 0.2066, 0.2508], ["O", 0.9689, 0.0186, 0.2915], ["O", 0.7173, 0.9914, 0.3464], ["O", 0.3955, 0.5568, 0.1215], ["Hf", 0.9618, 0.144, 0.1559], ["O", 0.6744, 0.0471, 0.801], ["O", 0.1797, 0.2903, 0.761], ["Y", 0.6295, 0.1335, 0.2154], ["O", 0.942, 0.961, 0.0767], ["O", 0.6038, 0.327, 0.3564], ["Hf", 0.3913, 0.9613, 0.3791], ["O", 0.7061, 0.7391, 0.5275], ["O", 0.3218, 0.3219, 0.2727], ["Y", 0.4499, 0.8964, 0.0323], ["O", 0.945, 0.8005, 0.3797], ["O", 0.1093, 0.8277, 0.1925], ["O", 0.9239, 0.333, 0.7404], ["Y", 0.1183, 0.9195, 0.3845], ["Y", 0.8004, 0.3724, 0.3708], ["Hf", 0.2711, 0.6584, 0.5371], ["Y", 0.7203, 0.6622, 0.0313], ["O", 0.8057, 0.5125, 0.9153], ["O", 0.2333, 0.793, 0.6559], ["O", 0.2164, 0.2979, 0.0099], ["O", 0.5502, 0.4011, 0.6059], ["O", 0.1484, 0.5349, 0.1633], ["Hf", 0.6075, 0.5821, 0.539], ["O", 0.6999, 0.313, 0.8334], ["O", 0.6493, 0.5968, 0.737], ["O", 0.6165, 0.128, 0.5829], ["Y", 0.7878, 0.1742, 0.6931], ["Hf", 0.0842, 0.4532, 0.6774], ["O", 0.0969, 0.5912, 0.5231], ["Y", 0.9667, 0.686, 0.8503], ["Y", 0.1551, 0.4244, 0.3588], ["Hf", 0.006, 0.9552, 0.7], ["O", 0.2729, 0.7958, 0.3992], ["Y", 0.6306, 0.802, 0.3415], ["Y", 0.2764, 0.6944, 0.2161], ["O", 0.9553, 0.7885, 0.6704], ["Hf", 0.5003, 0.6774, 0.7975], ["O", 0.1248, 0.0978, 0.027], ["O", 0.771, 0.4899, 0.5404], ["Y", 0.4656, 0.4613, 0.2677], ["Y", 0.7907, 0.9759, 0.9426], ["O", 0.3124, 0.5539, 0.3779], ["O", 0.2594, 0.4993, 0.6439], ["O", 0.4129, 0.0977, 0.7712], ["O", 0.8354, 0.2238, 0.4983], ["Y", 0.5576, 0.1734, 0.9078], ["Hf", 0.9695, 0.5118, 0.1451], ["O", 0.579, 0.6011, 0.3628], ["Y", 0.1844, 0.1786, 0.5837], ["O", 0.3, 0.0128, 0.5355], ["Hf", 0.1444, 0.9075, 0.0163], ["O", 0.2913, 0.9611, 0.9071], ["Y", 0.2658, 0.4867, 0.9828], ["Hf", 0.3944, 0.3985, 0.7062], ["O", 0.2805, 0.7843, 0.0424], ["Hf", 0.9221, 0.8282, 0.2009], ["Hf", 0.5178, 0.2364, 0.4908], ["Hf", 0.3211, 0.9409, 0.7119], ["O", 0.4076, 0.3058, 0.8606], ["O", 0.9588, 0.4863, 0.3221], ["O", 0.1672, 0.0546, 0.743], ["O", 0.4599, 0.8601, 0.2341], ["Hf", 0.7691, 0.3494, 0.0167], ["O", 0.0579, 0.8608, 0.8705], ["O", 0.4797, 0.1185, 0.3514], ["Y", 0.0235, 0.2496, 0.892], ["O", 0.3952, 0.5416, 0.8361], ["O", 0.0895, 0.2454, 0.2392], ["O", 0.7731, 0.4782, 0.1524], ["O", 0.0905, 0.3408, 0.5266], ["Hf", 0.8575, 0.06, 0.4342], ["O", 0.5169, 0.8897, 0.4822], ["O", 0.9604, 0.3574, 0.0501], ["O", 0.798, 0.7839, 0.9014], ["O", 0.9276, 0.5593, 0.6988], ["O", 0.5459, 0.7325, 0.9638], ["O", 0.1048, 0.5242, 0.8582], ["O", 0.7454, 0.7853, 0.1825], ["Y", 0.6353, 0.9286, 0.6331], ["O", 0.4806, 0.8529, 0.7493], ["O", 0.3863, 0.1258, 0.0447], ["O", 0.8274, 0.9894, 0.6018], ["O", 0.6144, 0.282, 0.0774], ["O", 0.4477, 0.641, 0.6086]]}, "structure_after_r2scan": {"lattice_angstrom": [[11.382, 0.06, -0.011], [0.06, 11.003, -0.03], [-0.011, -0.03, 10.797]], "sites_fractional": [["O", 0.3599, 0.2773, 0.5722], ["Hf", 0.2524, 0.1926, 0.1723], ["Hf", 0.2836, 0.1636, 0.8838], ["O", 0.0395, 0.038, 0.5304], ["O", 0.8408, 0.1743, 0.0056], ["O", 0.9241, 0.0744, 0.8073], ["O", 0.2486, 0.0298, 0.269], ["Hf", 0.7838, 0.4636, 0.7394], ["O", 0.613, 0.0231, 0.0496], ["O", 0.9377, 0.6759, 0.0799], ["Y", 0.9107, 0.6651, 0.5182], ["O", 0.8211, 0.2027, 0.2553], ["O", 0.9718, 0.0182, 0.2915], ["O", 0.7181, 0.9932, 0.3505], ["O", 0.3865, 0.5498, 0.1224], ["Hf", 0.9625, 0.1462, 0.1559], ["O", 0.6724, 0.0496, 0.8027], ["O", 0.1669, 0.2876, 0.7641], ["Y", 0.6294, 0.137, 0.2209], ["O", 0.9394, 0.9643, 0.0738], ["O", 0.6024, 0.318, 0.3484], ["Hf", 0.39, 0.9565, 0.378], ["O", 0.7065, 0.7418, 0.5256], ["O", 0.3185, 0.3183, 0.2813], ["Y", 0.4498, 0.9009, 0.0326], ["O", 0.9543, 0.7993, 0.3781], ["O", 0.1094, 0.8259, 0.1869], ["O", 0.9196, 0.3317, 0.7444], ["Y", 0.1204, 0.9199, 0.3854], ["Y", 0.7936, 0.3759, 0.3666], ["Hf", 0.2698, 0.6547, 0.54], ["Y", 0.7266, 0.6633, 0.0306], ["O", 0.8132, 0.5131, 0.9162], ["O", 0.2395, 0.7901, 0.6616], ["O", 0.2179, 0.2974, 0.0127], ["O", 0.5512, 0.403, 0.5901], ["O", 0.1435, 0.5333, 0.1649], ["Hf", 0.6091, 0.5863, 0.538], ["O", 0.6974, 0.3182, 0.8295], ["O", 0.6475, 0.5948, 0.7415], ["O", 0.6157, 0.1307, 0.5827], ["Y", 0.7857, 0.1747, 0.695], ["Hf", 0.084, 0.4511, 0.6808], ["O", 0.1007, 0.5913, 0.5211], ["Y", 0.9681, 0.6873, 0.8501], ["Y", 0.1524, 0.4264, 0.3597], ["Hf", 0.0083, 0.9558, 0.7005], ["O", 0.2724, 0.7934, 0.399], ["Y", 0.6309, 0.8053, 0.3372], ["Y", 0.2717, 0.6905, 0.2139], ["O", 0.9624, 0.7883, 0.6641], ["Hf", 0.5037, 0.6796, 0.8043], ["O", 0.123, 0.0977, 0.03], ["O", 0.7682, 0.4942, 0.5388], ["Y", 0.4581, 0.4587, 0.2724], ["Y", 0.7832, 0.9765, 0.9484], ["O", 0.3113, 0.5514, 0.3796], ["O", 0.2552, 0.4969, 0.6498], ["O", 0.4117, 0.0986, 0.7699], ["O", 0.8314, 0.2285, 0.5011], ["Y", 0.5526, 0.1787, 0.9058], ["Hf", 0.9699, 0.508, 0.144], ["O", 0.5788, 0.6006, 0.3585], ["Y", 0.188, 0.1797, 0.5829], ["O", 0.2951, 0.0097, 0.5341], ["Hf", 0.1502, 0.909, 0.0158], ["O", 0.2916, 0.9641, 0.9069], ["Y", 0.2648, 0.4836, 0.978], ["Hf", 0.4033, 0.4158, 0.6983], ["O", 0.2862, 0.7868, 0.0419], ["Hf", 0.927, 0.8292, 0.1976], ["Hf", 0.5148, 0.2357, 0.4907], ["Hf", 0.3228, 0.9403, 0.7135], ["O", 0.4014, 0.3133, 0.8518], ["O", 0.9561, 0.4869, 0.3251], ["O", 0.1667, 0.0542, 0.744], ["O", 0.4631, 0.8585, 0.2332], ["Hf", 0.7699, 0.3473, 0.0147], ["O", 0.0626, 0.8587, 0.8709], ["O", 0.476, 0.1139, 0.3506], ["Y", 0.0201, 0.2376, 0.8891], ["O", 0.3969, 0.5496, 0.8421], ["O", 0.091, 0.243, 0.2442], ["O", 0.7783, 0.476, 0.1551], ["O", 0.0912, 0.339, 0.5276], ["Hf", 0.8586, 0.0646, 0.432], ["O", 0.5149, 0.8883, 0.484], ["O", 0.9601, 0.3474, 0.0542], ["O", 0.8, 0.7854, 0.897], ["O", 0.9296, 0.5578, 0.695], ["O", 0.5526, 0.7339, 0.9725], ["O", 0.1025, 0.5274, 0.8612], ["O", 0.7535, 0.7896, 0.1822], ["Y", 0.6383, 0.9312, 0.6315], ["O", 0.481, 0.8529, 0.7507], ["O", 0.3851, 0.1298, 0.044], ["O", 0.8273, 0.9907, 0.6003], ["O", 0.6183, 0.2847, 0.0746], ["O", 0.4456, 0.6251, 0.6117]]}, "run_times": ["r²SCAN and HSE06 on the channel's crystal in our DFT code (8 atoms): 41 s on 16 vCPUs (AMD EPYC).", "melt, quench and vibrations of the glass with PET-MAD, 6 runs (99 atoms): 831 to 927 s each on 4 vCPUs (Intel Xeon).", "r²SCAN relaxation of the glass in our DFT code, 6 runs (99 atoms): 112 to 301 s each on 16 vCPUs (AMD EPYC, Intel Xeon).", "levels of the glass in our DFT code, once with HSE06 and twice with dielectric-dependent PBE0, 6 runs (99 atoms): 342 to 863 s each on 16 vCPUs (AMD EPYC, Intel Xeon).", "melt and quench of the insulator on the channel with PET-MAD, 10 runs (221 atoms): 509 to 1,743 s each on 16 vCPUs (AMD EPYC, Intel Xeon).", "r²SCAN relaxation of the stack in our DFT code, 10 runs (221 atoms): 185 to 621 s each on 16 vCPUs (AMD EPYC, Intel Xeon)."]}